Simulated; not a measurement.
{"formula": "Ba2RhPtN", "space_group": "P4/mmm", "property": "optical response and colour of a metal", "method": {"name": "r²SCAN+rVV10", "program": "dft", "known_error": "In our tests on 21 metals, its reflectance near 633 nm missed the measured one by 4 percentage points in the median, but by 19 to 28 in copper, TiN and AuAl₂, and in an earlier test by 38 in VN."}, "notes": ["The spectrum is that of independent particles, without local fields or spin–orbit coupling. The free electrons' damping isn't calculated, but taken as 0.1 eV. The transitions between bands are smeared by 0.1 eV, and their lifetimes, which would smooth peaks and dips, are left out.", "A reflectance is a flat surface's at normal incidence, and the colour is that of its mirror reflection in daylight. They and ε are means over polarisations. The film is free-standing and has that mean ε, and the sunlight is AM1.5G. The sphere is far smaller than the wavelength, and a value for a range is a mean over photon energy. The dip is the lowest clear local minimum from 390 to 750 nm, and its place is only rough.", "These are the figures of the magnetic order that is given, and can change much with that order. The plasma energy and colour can be far off if the moments are false."], "caution": "Some of these results are doubtful; see the notes after them.", "structure": {"cell": {"a": 5.644, "c": 3.742}, "sites": [["Ba", "2e", 0, 0.5, 0.5], ["Rh", "1a", 0, 0, 0], ["Pt", "1c", 0.5, 0.5, 0], ["N", "1b", 0, 0, 0.5]], "relaxed_in": "r²SCAN+rVV10", "starting_structure": "a calculated one from the Alexandria database"}, "values": {"unscreened_plasma_energy_of_free_electrons_eV": null, "polarisation_of_plasmon_and_onset": "none, as they are those of the mean ε", "lowest_plasmon_eV": null, "interband_onset_eV": null, "reflectance_percent": {"450 nm": 44, "550 nm": 45, "633 nm": 45, "650 nm": 45}, "permittivity_at_633_nm": {"ε1": 4.5, "ε2": 11}, "dip_in_reflectance": {"wavelength_nm": 410, "reflectance_percent": 43}, "interband_ε2": {"0.5 eV": 88, "0.75 eV": 21, "1 eV": 13, "1.25 eV": 13, "1.5 eV": 12, "2 eV": 11, "3 eV": 11, "5 eV": 5.0}, "colour_CIELAB": {"L*": 73, "a*": -1, "b*": 0, "C*": 1}, "sunlight_absorbed_by_an_opaque_piece_percent": 51, "daylight_through_a_10_nm_film_percent": 36, "width_of_hyperbolic_range_eV": 0.72, "absorption_of_a_small_sphere_in_water_um2_per_um3": {"400 to 700 nm": 18, "700 to 1350 nm": 5.3}, "mean_interband_ε2_from_800_to_2500_nm": 20}, "ground_state": {"method": "r²SCAN+rVV10", "program": "dft", "energy_above_hull_meV_per_atom": 68, "magnetic_order": "antiferromagnetic"}, "notes_on_the_results": {"notes": ["In this method it is a semimetal, whose few free carriers depend on how the Fermi level is smeared. Their plasma energy comes out about 0.3 eV (0.2 across c and 0.4 along c), which is too rough to count as a value, and the plasmon gets none either.", "The mean ε₂ of the transitions between bands is already over 1 at 0.3 eV, the lowest energy that is looked at, so no onset is given.", "At 633 nm, by axis, ε is 9.8 + 11i across c and −6.0 + 12i along c. Depending on the polarisation, it reflects 38% across c and 58% along c, a contrast of 20 points.", "The absorption of a small sphere of it in water has no strong, clear peak between 0.5 and 5 eV, but rises to 77 μm² per μm³ by 5 eV. The sphere's plasmon needs ε₁ near −3.5 and a small ε₂.", "From 0.51 eV to 1.23 eV the crystal is hyperbolic: ε₁ is negative for one polarisation and positive for another, and in both larger in size than ε₂. The loss matters least at 0.64 eV, where ε is 16 + 12i across c and −129 + 69i along c. Its lower end is set by the negative ε₁, and just beyond it ε is −217 + 238i along c. Its upper end is set by the positive ε₁, and just beyond it ε is 12 + 13i across c.", "The remaining notes are on the crystal's structure and ground state.", "Only some starts reach its moments, and DFT often gives such a metal moments that the real one lacks, so this one's may not be real.", "The ground state's bands, in r²SCAN+rVV10, touch or overlap only slightly, and that functional can close a real gap.", "Spin–orbit coupling takes the ground state's density of states at the Fermi level from 0.07 to 0.12 per eV per atom."]}, "run_times": {"this_property": ["r²SCAN+rVV10 single point with independent-particle optics (10 atoms, 512 k-points, 167 bands, k·p interpolation between the k-points, spin-polarised): 2.8 min on 16 vCPUs (Intel Xeon)."]}}